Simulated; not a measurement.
{"formula": "TlTaV2O8", "space_group": "Pnma", "property": "orbital make-up of the electronic states", "method": {"name": "r²SCAN, with Löwdin's projections of the states", "program": "our DFT code", "known_error": "In our tests on 61 crystals, our DFT code and VASP agreed within 0.05 eV on a centre and 1 point on a share nine times in ten, but another choice of orbitals often changes a share by 10 to 60% of itself, and typically moves a centre by 0.1 eV, or by 0.3 for an early metal's d and 0.7 for a metal's p."}, "notes": ["Our DFT code projects the states on free atoms' orbitals, made orthogonal by Löwdin's method, and our own script averages over energy, so counts and shares are approximate.", "A shell's centre is the mean energy of the middle 80% of its filled states, over all its element's atoms, and its marks are the means around their 10% and 90% points. Its count includes its share of the bonds, so a formally empty shell has one too.", "What a shell has below the lowest energy that is counted, as in the 2s bands of N, O and F, is left out, so its count can be short.", "Energies are from the valence-band top, and states are counted down to −12 eV, or −17 for Tl 6s. A shell may have gaps between its marks, so its centre is a mean and needn't be a level. Weight in a distant band can pull a mark far out, and the centre too.", "The shares of the highest filled and the lowest empty state are means over any states that are degenerate with them. Those within 0.3 eV can differ, since a flatter band nearby can outweigh that state.", "The rest of the states lies in shells that aren't named, such as most elements' outer s, or in no orbital, as between the atoms. Most metals' empty p shells aren't projected on, so their neighbours' counts and shares take in part of that weight.", "These states are calculated without spin–orbit coupling, which would split Ta 5d and Tl 6p.", "The remaining notes are on the crystal's structure and ground state.", "In our tests on thirteen oxides of pentavalent V, the gap in r²SCAN was from 13% narrower than the measured one to 30% wider, and more often wider."], "structure": {"cell": {"a": 15.009, "b": 5.601, "c": 8.978}, "sites": [["Tl", "4c", 0.0967, 0.25, 0.061], ["Ta", "4c", 0.1588, 0.25, 0.5043], ["V", "4c", 0.3383, 0.25, 0.2537], ["V", "4c", 0.4386, 0.25, 0.8152], ["O", "4c", 0.0357, 0.25, 0.5829], ["O", "4c", 0.2798, 0.25, 0.4225], ["O", "4c", 0.4441, 0.25, 0.2869], ["O", "4c", 0.4592, 0.25, 0.6365], ["O", "8d", 0.1233, 0.0045, 0.3572], ["O", "8d", 0.1898, 0.0013, 0.6501]], "relaxed_in": "r²SCAN", "starting_structure": "a calculated one from the Materials Project"}, "values": {"filled_shells": {"Tl 6s": {"electrons_per_atom": 1.9, "centre_eV": -1.82, "lower_mark_eV": -4.2, "upper_mark_eV": -0.1}, "Tl 6p": {"electrons_per_atom": 0.4, "centre_eV": -2.25, "lower_mark_eV": -3.9, "upper_mark_eV": -0.4}, "Ta 5d": {"electrons_per_atom": 2.3, "centre_eV": -3.76, "lower_mark_eV": -4.8, "upper_mark_eV": -1.7}, "V 3d": {"electrons_per_atom": 2.9, "centre_eV": -3.03, "lower_mark_eV": -4.7, "upper_mark_eV": -1.4}, "O 2p": {"electrons_per_atom": 4.8, "centre_eV": -2.12, "lower_mark_eV": -4.4, "upper_mark_eV": -0.4}}, "shares_within_0.3_eV_of_the_valence_band_top_percent": {"O 2p": 81, "Tl 6s": 14, "V 3d": 2, "Tl 6p": 1, "the rest": 1}, "shares_within_0.3_eV_of_the_conduction_band_bottom_percent": {"V 3d": 57, "Ta 5d": 26, "O 2p": 14, "Tl 6p": 1, "the rest": 2}, "shares_of_the_highest_filled_state_percent": {"O 2p": 62, "Tl 6s": 32, "V 3d": 3, "Tl 6p": 2, "the rest": 2}, "shares_of_the_lowest_empty_state_percent": {"V 3d": 58, "Ta 5d": 29, "O 2p": 10, "Tl 6p": 1, "the rest": 2}}, "ground_state": {"method": "r²SCAN", "program": "our DFT code", "energy_above_hull_meV_per_atom": 0, "magnetic_order": "none"}, "run_times": {"this_property": ["Our DFT code, r²SCAN single point with density of states (48 atoms, 45 k-points, 280-point k-mesh for the density of states): 2.5 min on 16 vCPUs (AMD EPYC)."]}}